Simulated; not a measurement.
{"formula": "Bi3InO6", "space_group": "R-3", "property": "point defect", "of": {"defect": "interstitial H"}, "method": {"name": "DD-RSH-CAM supercell at one k-point, with the atoms held where r²SCAN left them after a search in PBEsol, and corrected for its size", "program": "VASP 6.6.1, with our DFT code for the band gap and the permittivities, and pydefect 0.10.1 for the correction", "known_error": "Hydrogen's levels were 0.13 eV from measured ones on average in eight semiconductors, though in wide gaps it came out deep where a shallow state is also seen."}, "notes": ["Charges from +1 to −1 were calculated, in a supercell of 60 atoms whose images lie 10.3 Å apart. There, at one mean-value k-point, away from Γ, VASP relaxed twelve defect structures with PBEsol, and then, with r²SCAN, the best at each charge that the defect held. A relaxation stops, often at its first step in the second functional, once it is predicted to gain under 4 meV more in the first or 8 meV in the second, and that gain is counted. One that runs out of steps may have up to 50 meV left. The size correction (after Kumagai and Oba) uses a static permittivity of 15 to 28 by axis.", "VASP then ran DD-RSH-CAM on four of the defect's structures and on the perfect cell, with the atoms held. Those are the states that were stable in r²SCAN or might become so, and the hybrid hasn't tested any other charge. The valence-band top is the perfect cell's highest level, moved by r²SCAN's step from its k-point to the true top, and the gap of 4.0 eV is DD-RSH-CAM's by our DFT code. These values leave out spin–orbit coupling, which narrows the ground state's gap by 0.23 eV. DD-RSH-CAM's share of exact exchange falls from 100% at short range to 19% at long range, which is the inverse of the crystal's electronic permittivity, and is half way between at 0.4 Å.", "Only its likeliest places were calculated, so a lower one may have been missed. Only the nearest neighbours are listed, so longer bonds may be left out.", "In our tests on nine oxides of Zn, Cd or main-group metals, DD-RSH-CAM's gap was always wider than the measured one, by 0.7 eV on average. So this gap may be too wide, and levels may lie nearer one edge or both than is given.", "The remaining notes are on the crystal's structure and ground state.", "With spin–orbit coupling a gap in r²SCAN is usually too narrow, so it needn't be nearer the real one than the gap without."], "caution": "Some of these results are doubtful; see the notes after them.", "structure": {"cell": {"a": 10.327, "c": 10.749}, "sites": [["Bi", "18f", 0.05, 0.2571, 0.2031], ["In", "3a", 0, 0, 0], ["In", "3b", 0, 0, 0.5], ["O", "18f", 0.0202, 0.1725, 0.8715], ["O", "18f", 0.0562, 0.2017, 0.3936]], "relaxed_in": "r²SCAN", "starting_structure": "a calculated one from the Alexandria database"}, "values": {"host_band_gap_eV": 4.01, "stable_charges": [1, -1], "transition_levels": [{"charges": "+1/-1", "above_valence_band_eV": 3.23, "below_conduction_band_eV": 0.77}]}, "ground_state": {"method": "r²SCAN", "program": "our DFT code", "energy_above_hull_meV_per_atom": 59, "magnetic_order": "none"}, "notes_on_the_results": {"notes": ["As the Fermi level rises through the gap, the defect's charge goes from +1 to −1. (+1/−1) lies 3.23 eV above the valence-band top and 0.77 eV below the conduction-band bottom. It takes more than one electron at once (negative U), and there the charge 0 lies 0.42 eV higher.", "Counting from the valence-band top, the study from r²SCAN's energies, in HSE06's gap of 3.4 eV, has (+1/−1) at 2.52 eV. That puts (+1/−1) 0.87 eV below HSE06's conduction-band bottom.", "At a charge of +1, it has 1 O at 0.99 Å. At a charge of −1, it has 1 Bi at 1.92 Å.", "At a charge of 0, DD-RSH-CAM leaves a force of 0.8 eV/Å, net of any in the perfect cell, on an atom of a localised state that misses being stable by 0.42 eV, so that state might gain up to some tenths of an eV by relaxing.", "The remaining notes are on the crystal's structure and ground state.", "Without spin–orbit coupling, a wide gap in r²SCAN of an oxide of Bi is typically within about 10% of the measured edge of absorption."]}, "run_times": {"this_property": ["Our DFT code, r²SCAN DFPT permittivity and Born charges with their ground state (20 atoms, 54 k-points, further k-points of its own for the field's response): 16 s on 16 vCPUs (AMD EPYC).", "Our DFT code, RPA@r²SCAN dielectric matrix at one q-point with its ground state (20 atoms, 4 k-points, 1,381 empty bands, 150 eV screening cutoff): 28 s on 16 vCPUs (AMD EPYC).", "Our DFT code, DD-RSH-CAM single point (20 atoms, 54 k-points): 1.9 min on 16 vCPUs (AMD EPYC).", "Our DFT code, DD-RSH-CAM's screened stand-in single point with band energies (20 atoms, 54 k-points, bands at 3 k-points): 3.2 min on 16 vCPUs (AMD EPYC).", "Our DFT code, r²SCAN single point (20 atoms, 54 k-points): 14 s on 4 vCPUs (Intel Xeon Platinum 8488C).", "Our DFT code, HSE06 single point with band energies (20 atoms, 54 k-points, bands at 3 k-points): 2.9 min on 16 vCPUs (AMD EPYC).", "Our DFT code, r²SCAN single point with band energies (20 atoms, 81 k-points, bands at 4 k-points): 11 s on 4 vCPUs (Intel Xeon 6975P-C).", "Our DFT code, r²SCAN DFPT Γ-point phonons, permittivity and Born charges with their ground state (20 atoms, 54 k-points, further k-points of its own for the field's response): 74 s on 16 vCPUs (AMD EPYC).", "pydefect, finite-size charge corrections, 18 runs: 2 to 3 s each on 4 vCPUs, summing to 40 s.", "Its runs, timed or not, include those on the perfect crystal, and the semilocal search for the defect's structures."]}}